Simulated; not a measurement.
{"formula": "BaSrMgSbAs", "space_group": "Cmc2_1", "property": "lattice thermal conductivity", "of": {"temperature_K": 300}, "method": {"name": "the phonons' Boltzmann equation with three-phonon, four-phonon and isotope scattering, and wave-like tunnelling between branches, on forces from r²SCAN+rVV10", "program": "The DFT code, phono3py 4.13 and FourPhonon 1.3, with our own scripts for the force constants", "known_error": "In our test of r²SCAN near 300 K on 44 crystals that are bonded in three dimensions, it lay typically 13% above single crystals' measured values and 50% above polycrystals', and one in ten was off by a factor of 2."}, "notes": ["Ba and Sr are ordered here on sites with like surroundings, over which a real sample may mix them at random. The conductivity is the ordered model's. Scattering by disorder is left out, so the disordered alloy's may be several times lower, above all where it mixes unlike masses.", "The conductivity is a mean over directions, for the perfect lattice as it is at 0 K, whether or not that survives to this temperature.", "The force constants were fitted to the forces in 142 randomly displaced supercells, with Born charges found by perturbation theory with r²SCAN.", "The strongest bonds set the cubic forces' share, which says little of a loosely held atom.", "The carriers' medians are weighted by the heat that each mode carries, and that of the free path needn't be the product of the other two. These medians follow whichever modes still carry the heat, so more scattering can raise them.", "Branches are counted from the lowest at each wavevector.", "The phonons' mesh has 1,050 wavevectors, and a listed mode's share of the heat is that of all its equivalent wavevectors together. The modes nearest Γ also stand for the longer waves that the mesh misses, so their shares, and those of the lowest frequencies, depend on the mesh.", "Tunnelling between branches is in the conductivity, and is left out of the shares of the heat and of the medians.", "Wavevectors q are in the reciprocal axes of the conventional cell. After ≡ comes the shortest equivalent one.", "The values leave out spin–orbit coupling.", "The remaining notes are on the crystal's structure and ground state.", "Without spin–orbit coupling, a narrow gap in r²SCAN+rVV10 of a compound of Sb, Te, Hg or Tl can be too wide as well as too narrow."], "structure": {"cell": {"a": 4.587, "b": 16.967, "c": 8.522}, "sites": [["Ba", "4a", 0, 0.0499, 0], ["Sr", "4a", 0, 0.2108, 0.3582], ["Mg", "4a", 0, 0.4008, 0.1473], ["Sb", "4a", 0, 0.4358, 0.8065], ["As", "4a", 0, 0.1755, 0.7173]], "relaxed_in": "r²SCAN+rVV10", "starting_structure": "a calculated one from the Open Quantum Materials Database"}, "values": {"conductivity_W_per_m_K": 2.1, "conductivity_by_axis_W_per_m_K": {"a": 2.7, "b": 1.4, "c": 2.2}, "isotopically_pure_conductivity_W_per_m_K": 2.1, "conductivity_in_100_nm_grains_W_per_m_K": 1.5, "conductivity_by_axis_within_one_100_nm_grain_W_per_m_K": {"a": 2.0, "b": 0.9, "c": 1.6}, "frequency_below_which_heat_is_carried_in_100_nm_grains_cm-1": {"50%": 51, "90%": 105}, "percent_of_heat_by_the_lowest_three_branches_in_100_nm_grains": 57, "lattice_thermal_diffusivity_mm2_per_s": 1.7, "isochoric_heat_capacity_MJ_per_m3_K": 1.2, "heat_carriers": {"median_free_path_nm": 23, "median_speed_km_per_s": 1.8, "median_lifetime_ps": 12, "percent_of_heat_capacity_that_carries_half_the_heat": 1.7}, "frequency_below_which_heat_is_carried_cm-1": {"50%": 39, "90%": 95}, "percent_of_heat_by_frequency_cm-1": {"0 to 20": 20, "20 to 40": 31, "40 to 60": 18, "60 to 80": 13, "80 to 100": 9, "100 to 120": 5, "over 120": 4}, "percent_of_heat_by_branch": {"1": 21, "2": 21, "3": 25, "4": 7, "5": 3, "6": 3, "7 to 30": 20}, "modes_that_carry_the_most_heat": [{"branch": 3, "at": "q = (0, 1/5, 0)", "equivalent_wavevectors": 2, "frequency_cm-1": 14, "speed_km_per_s": 3.4, "lifetime_ps": 150, "percent_of_heat": 2.9}, {"branch": 3, "at": "q = (1/15, 0, 0)", "equivalent_wavevectors": 2, "frequency_cm-1": 19, "speed_km_per_s": 3.8, "lifetime_ps": 79, "percent_of_heat": 2.6}, {"branch": 3, "at": "q = (0, 1/5, 1/7)", "equivalent_wavevectors": 4, "frequency_cm-1": 25, "speed_km_per_s": 3.5, "lifetime_ps": 48, "percent_of_heat": 2.4}, {"branch": 3, "at": "q = (0, 0, 1/7)", "equivalent_wavevectors": 2, "frequency_cm-1": 21, "speed_km_per_s": 3.6, "lifetime_ps": 57, "percent_of_heat": 2.0}, {"branch": 3, "at": "q = (1/15, 1/5, 1/7)", "equivalent_wavevectors": 8, "frequency_cm-1": 33, "speed_km_per_s": 3.9, "lifetime_ps": 17, "percent_of_heat": 1.8}, {"branch": 1, "at": "q = (1/15, 1/5, 0)", "equivalent_wavevectors": 4, "frequency_cm-1": 13, "speed_km_per_s": 2.1, "lifetime_ps": 110, "percent_of_heat": 1.8}, {"branch": 3, "at": "q = (1/15, 0, 1/7)", "equivalent_wavevectors": 4, "frequency_cm-1": 31, "speed_km_per_s": 4.1, "lifetime_ps": 22, "percent_of_heat": 1.5}, {"branch": 2, "at": "q = (1/15, 1/5, 1/7)", "equivalent_wavevectors": 8, "frequency_cm-1": 18, "speed_km_per_s": 2.1, "lifetime_ps": 46, "percent_of_heat": 1.4}], "heat_capacity_weighted_anharmonic_linewidth_percent_of_frequency": 1.4, "cubic_forces_at_classical_thermal_displacements_percent_of_harmonic": 18, "four_phonon_percent_of_heat_carrying_phonons_scattering": 5, "tunnelling_percent_of_conductivity": 4}, "ground_state": {"method": "r²SCAN+rVV10", "program": "dft", "energy_above_hull_meV_per_atom": 50, "magnetic_order": "none"}, "notes_on_the_results": {"notes": ["The conductivity would be 6% higher without four-phonon scattering, and 1% lower in the relaxation-time approximation.", "Our own correction for the longest sound waves, which phono3py's mesh samples poorly, gives 10% of the conductivity.", "The grains' walls are taken to scatter every phonon. The conductivity in grains includes 0.09 W/(m K) of tunnelling, which was calculated again with the walls' scattering added to the modes' widths. The values by axis within one grain include tunnelling.", "Tunnelling isn't calculated again for the mean values without four-phonon scattering and with one isotope of each element, but is held at 0.09 W/(m K).", "By the fitted force constants, the lowest optical mode at Γ is 45 cm⁻¹, moving the atoms mostly along b, with 40% of its kinetic energy on Ba, 33% on Sb, 13% on Sr and 13% on As; and the lowest mode of the waves that double the cell, at the zone-boundary point q = (1, 0, 0) ≡ (0, 1, 0), is 29 cm⁻¹, moving the atoms mostly along c, with 41% of its kinetic energy on Ba and 39% on Sb. Under 40 cm⁻¹ the fit can be off by tens of cm⁻¹, and can hide a weak instability. A mode can be low because its atoms are heavy, so these shares needn't show which atom is held most loosely.", "A separate calculation of its harmonic spectrum, by frozen waves, found no imaginary mode at its own wavevectors."]}, "run_times": {"this_property": ["Drawing of randomly displaced supercells: 1 s on 4 vCPUs (AMD EPYC).", "r²SCAN+rVV10 single point, 146 runs: from 6 s (40 atoms, 4 k-points) to 28 s (50 atoms, 9 k-points) on 16 vCPUs, summing to 32 min.", "r²SCAN DFPT permittivity and Born charges with their ground state (10 atoms, 80 k-points, further k-points of its own for the field's response): 59 s on 16 vCPUs (AMD EPYC).", "phono3py and FourPhonon, phonon Boltzmann transport with three-phonon scattering and randomly sampled four-phonon processes, after a fit of force constants to given forces (10 atoms, 1,050 three-phonon q-points): 5.0 min on 16 vCPUs (AMD EPYC).", "Together these used 10 vCPU-hours."]}}